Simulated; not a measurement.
{"molecule": "Mo(iPrCp)H", "what": "The cross section and rate for the ionisation of hydrido(isopropylcyclopentadienyl)molybdenum by electrons, with its polarisability, in the gas", "formula": "C8H12Mo", "ligands": {"iPrCp": "isopropylcyclopentadienyl"}, "about": "Each species is calculated as one molecule in vacuum, in its lowest form found. Molecules are chosen to fill series, and some have never been made.", "series": ["The ions of MoHX, in the gas", "The ions of Mo(iPrCp)ₙH, in the gas", "The ions of Mo(iPrCp)₂₋ₙHₙ, in the gas", "The ions of Mo(iPrCp)Hₙ, in the gas"], "method": {"structure": "The lowest form found of the neutral, a triplet, from starts that the learned potential OrbMol-v2 proposed. It was relaxed in ωB97X-D3(BJ), in PySCF.", "cross_section": "The binary-encounter-Bethe (BEB) model of Kim and Rudd (Phys. Rev. A 50, 3954), a formula with no fitted constant, on the binding and kinetic energies of Hartree–Fock orbitals from PySCF 2.15.1. Those are in def2-TZVP. The level with the largest share (97%) of the orbital that ωB97X-D3(BJ)'s ion lacks is moved to ωB97M-V's vertical ionisation energy, as is any that lies above that, and the others keep Hartree–Fock's energies, which are often too deep. The rates depend strongly on those levels, so they're rougher than the peak. It's the total over all the ions that a collision gives, but leaves out excitation followed by autoionisation. Orbitals of like energies are listed together. Atoms beyond Ne have that basis uncontracted, and SBKJC core potentials, after Huo and Kim (Chem. Phys. Lett. 319, 576). Ionisation from those cores is left out.", "on_G₀W₀'s_levels": "The same sum, on ωB97X-D3(BJ)'s orbitals in that basis, with their binding energies from PySCF's G₀W₀ (density-fitted, by analytic continuation), and with no level moved. Each estimates a band of the photoelectron spectrum, without spin–orbit coupling, though beyond about 20 eV a real band often breaks up into satellites. Levels that DFT puts deeper than 40 eV only keep DFT's energies, and are marked so. A level's make-up is Löwdin's, in the free atoms' orbitals. Each spin has levels of its own, which only roughly stand for the ion's multiplets.", "dipole_and_polarisability": "ωB97M-V without its VV10 term, in PySCF, with all electrons in x2c-TZVPPall and diffuse functions. The polarisability is the electronic part alone, from the dipole in small static fields."}, "checks_against_measurements": ["On 1 measured peak cross section of a transition metal's compound, BEB on Hartree–Fock's levels is off by 0.30 Å² (2.0%), but that is too few to judge. BEB on G₀W₀'s levels is off by 9.7%.", "The rates, and the cross sections away from the peak, aren't checked.", "On 23 measured first photoelectron bands of transition metals' compounds (mostly closed shells), G₀W₀ is off by a mean of 0.25 eV (2.6%) and at most 0.7 eV, which passes the limit of 5% that was set beforehand. Their deeper levels aren't checked.", "On 16 measured polarisabilities (of hydrides, halides, three metallocenes and OsO4), ωB97M-V is off by a mean of 0.31 Å³ (3.6%), which passes the limit of 6% that was set beforehand, as do its trends. It had no case like this one, so this counts as unchecked."], "doubts": ["Some of these results are doubtful; see the notes after them."], "vertical_ionisation_energy_eV": {"ωB97M-V": 6.41, "PBE0-D3(BJ)": 6.28, "r²SCAN-D4": 6.29, "B2GP-PLYP-D3(BJ)": 6.4}, "Hartree–Fock_orbitals_[binding_eV,kinetic_eV,electrons]": [[7.0, 44.4, 1, "moved to the ionisation energy"], [8.2, 30.9, 1], [8.8, 46.5, 1], [9.3, 51.8, 1], [9.5, 30.5, 1], [9.8, 33.5, 2], [10.1, 35.3, 1], [10.4, 22.6, 1], [11.0, 32.7, 1], [13.0, 32.8, 2], [13.3, 34.9, 4], [14.3, 28.2, 2], [14.6, 34.9, 2], [14.9, 30.3, 4], [15.4, 33.3, 2], [15.9, 27.5, 2], [16.3, 29.1, 2], [17.0, 27.4, 2], [18.8, 30.2, 2], [19.9, 31.5, 2], [20.6, 35.1, 2], [22.4, 35.9, 2], [25.6, 34.9, 2], [26.3, 41.0, 4], [29.5, 36.1, 2], [32.1, 39.0, 2], [47.4, 50.5, 2], [48.3, 48.9, 1], [51.2, 49.4, 3], [79.3, 32.9, 1], [82.0, 32.5, 1], [305.9, 435.9, 16]], "BEB_cross_section_Å²": {"8 eV": 0.242, "10 eV": 0.912, "12 eV": 2.34, "15 eV": 4.76, "20 eV": 9.82, "30 eV": 17.1, "50 eV": 23.0, "70 eV": 24.2, "100 eV": 23.5, "200 eV": 18.5, "500 eV": 10.9, "1000 eV": 6.57}, "its_peak": {"eV": 72, "Å²": 24.2}, "BEB_rate_coefficient_for_Maxwellian_electrons_m³_per_s": {"kT = 2 eV": {"value": 1.3e-15, "with_the_methods'_highest_and_lowest_ionisation_energies": [1.3e-15, 1.4e-15]}, "kT = 3 eV": {"value": 7.7e-15, "with_the_methods'_highest_and_lowest_ionisation_energies": [7.7e-15, 7.8e-15]}, "kT = 5 eV": {"value": 4e-14, "with_the_methods'_highest_and_lowest_ionisation_energies": [4e-14, 4e-14]}, "kT = 10 eV": {"value": 1.8e-13, "with_the_methods'_highest_and_lowest_ionisation_energies": [1.8e-13, 1.8e-13]}}, "on_G₀W₀'s_levels": {"G₀W₀_levels_[binding_eV,kinetic_eV,electrons,make-up]": [[6.2, 45.0, 1, "80% Mo 4d"], [7.0, 36.5, 1, "53% Mo 4d, 23% Mo 5s"], [7.1, 46.6, 1, "84% Mo 4d"], [7.3, 50.4, 1, "91% Mo 4d"], [9.1, 26.2, 1, "44% C 2p, 38% H 1s"], [9.4, 33.7, 2, "61% C 2p, 20% Mo 4d"], [9.7, 35.0, 1, "69% C 2p, 21% Mo 4d"], [9.8, 31.1, 1, "49% C 2p, 24% Mo 4d"], [10.0, 31.6, 1, "40% C 2p, 31% Mo 4d"], [12.1, 33.5, 2, "61% C 2p, 37% H 1s"], [12.2, 37.8, 2, "76% C 2p"], [12.5, 33.3, 2, "72% C 2p, 24% H 1s"], [13.2, 29.8, 2, "72% C 2p, 22% H 1s"], [13.3, 34.9, 2, "74% C 2p, 21% H 1s"], [13.8, 30.8, 4, "69% C 2p, 27% H 1s"], [14.1, 34.1, 2, "68% C 2p, 27% H 1s"], [14.7, 27.9, 2, "76% C 2p"], [15.0, 30.1, 2, "69% C 2p, 24% H 1s"], [15.7, 28.0, 2, "66% C 2p, 26% H 1s"], [17.0, 31.7, 2, "61% C 2p, 21% H 1s"], [17.9, 31.1, 2, "52% C 2p, 26% H 1s"], [18.3, 35.7, 2, "52% C 2p, 24% C 2s"], [19.9, 36.7, 2, "38% C 2p, 33% C 2s"], [22.6, 35.8, 2, "48% C 2s, 33% H 1s"], [22.6, 41.8, 4, "53% C 2s, 30% C 2p"], [25.4, 36.8, 2, "60% C 2s, 21% C 2p"], [27.1, 39.6, 2, "64% C 2s, 22% C 2p"], [43.2, 50.3, 2, "99% Mo 4p", "DFT's"], [44.5, 49.6, 3, "98% Mo 4p", "DFT's"], [45.6, 49.3, 1, "96% Mo 4p", "DFT's"], [71.4, 33.0, 2, "96% Mo 4s", "DFT's"], [279.9, 435.5, 16, "99% C 1s", "DFT's"]], "BEB_cross_section_Å²": {"8 eV": 0.602, "10 eV": 1.83, "12 eV": 3.6, "15 eV": 6.91, "20 eV": 12.9, "30 eV": 21.2, "50 eV": 27.3, "70 eV": 28.3, "100 eV": 27.1, "200 eV": 21.1, "500 eV": 12.2, "1000 eV": 7.38}, "its_peak": {"eV": 68, "Å²": 28.3}, "BEB_rate_coefficient_for_Maxwellian_electrons_m³_per_s": {"kT = 2 eV": 2.3e-15, "kT = 3 eV": 1.2e-14, "kT = 5 eV": 5.5e-14, "kT = 10 eV": 2.3e-13}, "agreement": "Its first level, at 6.21 eV, is 3% below ωB97M-V's vertical ionisation energy. Its peak is 17% above that on Hartree–Fock's levels, and its rate at kT = 3 eV is 52% above theirs."}, "in_ωB97M-V": {"dipole_moment_D": 3.11, "mean_polarisability_Å³": 19.8}, "atoms_in_ωB97X-D3(BJ)_Å": "Mo 0.000 0.000 0.000; C -0.984 -1.391 -1.364; C 0.269 -2.033 -1.084; C 0.444 -3.366 -0.396; C 0.076 -4.510 -1.350; C -0.361 -3.441 0.905; C 1.304 -1.177 -1.512; C 0.736 0.020 -2.057; C -0.706 -0.117 -1.997; H -1.971 -1.824 -1.201; H 1.514 -3.459 -0.143; H -0.988 -4.455 -1.633; H 0.673 -4.464 -2.274; H 0.251 -5.489 -0.875; H -0.078 -2.628 1.597; H -1.442 -3.356 0.711; H -0.186 -4.398 1.421; H 2.368 -1.373 -1.376; H 1.290 0.836 -2.521; H -1.439 0.562 -2.431; H -0.574 1.202 1.235", "notes_on_the_results": {"doubts": ["The quintet of Mo(iPrCp)H lies too close to its triplet to be sure of its spin."]}, "run_times": ["ωB97X-D3(BJ) relaxations of a neutral species, with its vibrations, and its single points in four functionals and with spin–orbit coupling, and its ions at that structure, its Hartree–Fock orbitals and its dipole in small fields, in PySCF (21 atoms): 4,032 s on 8 vCPUs (Intel Xeon).", "ωB97X-D3(BJ) single points of a neutral and its cation, with the neutral's Hartree–Fock orbitals and G0W0 levels, in PySCF (21 atoms): 513 s on 8 vCPUs (AMD EPYC)."]}